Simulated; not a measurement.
{"formula": "Sc4Zr2C3S3", "space_group": "C2/c", "property": "plasma frequency and Fermi velocity", "method": {"name": "r²SCAN", "program": "The DFT code and BoltzTraP2 26.3.1", "known_error": "In our tests on 28 metals, its plasma frequencies missed the measured ones by 13% in the median and were mostly too high, most of all in the magnets Fe and FeSn, at 1.7 and 2.6 times the measured."}, "notes": ["BoltzTraP2 interpolated the bands from 1145 irreducible k-points. The sums over the Fermi surface are at 300 K, without spin–orbit coupling. The plasma frequency is Drude's, unscreened. All electrons are taken to have one mean free path λ, which isn't calculated. Correlations that make electrons heavier are left out."], "structure": {"cell": {"a": 10.31, "b": 5.955, "c": 12.499, "beta": 106.03}, "sites": [["Sc", "8f", 0.118, 0.08, 0.1036], ["Sc", "8f", 0.214, 0.0858, 0.3964], ["Zr", "8f", 0.052, 0.415, 0.9002], ["C", "4c", 0.25, 0.25, 0], ["C", "8f", 0.0807, 0.2576, 0.5], ["S", "4e", 0, 0.9194, 0.25], ["S", "8f", 0.1679, 0.4158, 0.25]], "relaxed_in": "r²SCAN", "starting_structure": "a calculated one from the Open Quantum Materials Database"}, "values": {"plasma_frequency_eV": 3.44, "rms_fermi_velocity_1e5_m_per_s": 4.93, "resistivity_times_mean_free_path_1e-16_ohm_m2": 21.1, "lowest_plasma_frequency_eV": 0.7, "highest_plasma_frequency_eV": 4.22, "resistivity_times_mean_free_path_along_best_axis_1e-16_ohm_m2": 14.2, "resistivity_times_mean_free_path_along_worst_axis_1e-16_ohm_m2": 371}, "ground_state": {"method": "r²SCAN", "program": "dft", "energy_above_hull_meV_per_atom": 26, "magnetic_order": "none"}, "notes_on_the_results": {"notes": ["The plasma frequency is 4.22 eV along a, 4.15 along b and 0.70 normal to the ab plane, with a root mean square of 3.44. On their own k-mesh, these sums have 0.29 states per eV and atom at the Fermi level.", "The resistivity times λ is 14.2 × 10⁻¹⁶ Ω m² along a, 14.5 along b and 371 normal to the ab plane, with a harmonic mean of 21.1."]}, "run_times": {"this_property": ["r²SCAN single point with band energies, 7 runs (24 atoms, 144 k-points): from 24 s (bands at 61 k-points) to 3.1 min (bands at 1,145 k-points) on 16 vCPUs, summing to 9.5 min.", "BoltzTraP2, band interpolation and Boltzmann transport, 4 runs (24 atoms, 6 bands): from 3 s (61 irreducible k-points) to 6 s (1,145 irreducible k-points) on 4 vCPUs (Intel Xeon), summing to 15 s.", "Together these used 2.5 vCPU-hours."]}}